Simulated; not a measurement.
{"property": "capture of carriers at a defect's level", "host": "wurtzite GaN", "formula": "GaN", "space_group": "P6_3mc", "defect": "Fe on a site of Ga next to a vacancy of Ga", "symbol": "Fe_Ga–v_Ga", "level": "(-1/-2)", "series": ["Capture at the levels of Fe_Ga–v_Ga in wurtzite GaN", "Capture at the (-1/-2) level of Fe_Ga in wurtzite GaN, alone and with a neighbouring defect", "Capture at the (-1/-2) level of v_Ga in wurtzite GaN, alone and with a neighbouring defect"], "method": "Every value is calculated by DFT, and not measured, in our plane-wave PAW DFT code. Each is under its method's name: the screened hybrid HSE06; DD-r²SCAN, which is r²SCAN with a share of 1/ε∞ = 0.184 of unscreened exact exchange; the middle-range hybrid HISS; or plain r²SCAN, whose gap is too narrow. The cell has 156 sites, on r²SCAN's lattice, with one mean-value k-point and smooth cutoffs centred on 480 eV (HSE06 and HISS) and 510 eV (DD-r²SCAN and r²SCAN). Each charge's start came from a search of many sites, shapes and spins in r²SCAN and HSE06, on an earlier build. HSE06 relaxed those starts. To find two states that a downhill path joins, one charge's structure is then given the other charge and relaxed. Each method relaxed both states at those spins, and followed each along the line through the minima, with closed shells kept unpolarised. Lower electronic states were searched for at both minima's structures, and not at the other points. The points take a looser SCF tolerance than the default, which moved a test's energy by under 0.2 meV. Where the carrier leaves its orbital on the defect, the difference of the two curves is extended as a straight line. Levels have Kumagai and Oba's correction (Phys. Rev. B 89, 195205), and count from that method's own band edges. The ions beyond the cell are added, as a second vibration that a point charge displaces, to the relaxation energies, Huang–Rhys factors, light, barriers and cross-sections. Cross-sections follow Alkauskas, Yan and Van de Walle (Phys. Rev. B 90, 075202), on each method's anharmonic curves. All take HSE06's electron–phonon coupling with the bands within 26 meV of the edge, uncorrected for the cell's charge, and a point charge's Sommerfeld factor at HSE06's harmonic mean mass. That analysis is by our own code. There is no spin–orbit coupling, dispersion term, vibrational entropy or narrowing of the gap by vibrations.", "lab_check": {"result": "This kind missed most of the marks that were set before it was compared with measurements. Only its levels passed. The figures are HSE06's, mostly for Si, Ge and GaN, and no gate oxide or silicon nitride was checked.", "levels": "Passed in HSE06 and DD-r²SCAN, and missed in the other two. 55 of 57 were found, and missed by 0.13 eV on average (10% of the gap), and by up to 0.67. DD-r²SCAN's missed by 0.13, HISS's by 0.18 and r²SCAN's by 0.28. Differences within a host missed by 0.14 eV, which is 90% of their mean size, though those over 0.2 eV had the right sign in 93% of pairs. The only three in oxides (Ga₂O₃ and ZnO) were all about 0.4 eV too shallow (34 to 71% of their depth). HSE06's gaps of GaN and AlN are 8% too narrow, and the other hybrids' 5 to 16% too wide. Oxides' gaps may be further off.", "relaxation_energies": "Missed. 20 were too large by 0.17 eV on average (53% of the measured mean), as an offset and not a factor, and the other hybrids' were larger still. In GaN about 0.07 eV of that comes from how the measured ones are defined. Changes within a host were good to 28%, and those over 0.1 eV had the right sign in 96% of pairs. Ten phonon energies were 37% too low, largely as they leave out the ions beyond the cell.", "light": "Missed. All 16 energies were too low, by 0.45 eV on average (17%; DD-r²SCAN's missed by 12% and HISS's by 11%) and by up to 1.3 in ZnO, though changes over 0.2 eV within a host all had the right sign. Ten widths in GaN were within 11% on average, but their order was unreliable.", "cross_sections": "Missed badly. 30 of 44 got a value. The 16 that release under three times their relaxation energy were off by a median factor of 10, and by up to 10⁵. The other 14 were off by a median factor of about 6,000, and by up to 10¹⁰ or more, nearly all too low, as were all 7 at attractive centres.", "barriers": "Missed. The cross-sections' own had a value for only 11, which missed by 0.02 eV on average, or as much as their size. Of the 16 classical barriers on the curves, 8 were under 0.1 eV, and the rest were 0.12 to 2.3 eV. So a high barrier or a small cross-section here doesn't show that the real capture is slow."}, "known_error": "A random sample, of 69 levels of 25 defects, was repeated in HSE06 in a cell about twice as large, at one k-point. In gaps over 2 eV the levels moved by 0.3% of the gap on average, the relaxation energies by 1.5% of their mean and the barriers by 5% of theirs. In narrower gaps those were 1.3%, 7% and 27%, the last mostly in a few cases. Cross-sections typically moved under twofold, but at worst by over 10⁵ (in Ge). By the later, fuller set of those repeats, about one in nine distances between the minima, and one in seven Huang–Rhys factors, moved by 10% or more. Searching 26 crossings in all coordinates changed their barriers by about 20% of their mean, and lowered 5 by over 0.1 eV. In a small cell, VASP's HSE06 repeated 172 sums of the two relaxation energies to 0.3% of their mean in the wider gaps, and to 0.5% in the narrower. In one more it ended in another electronic state, and was 55% higher. A barrier that rests on an extended curve is rough. Searching 61 defects again, with three times the random moves, found a lower state at 7 of their 183 stable charges (4%).", "definitions": "Q is the mass-weighted distance along the straight line from the higher charge's minimum (x = 0) to the lower's (x = 1). A charge's relaxation energy is its energy at the other's structure above its own minimum. Its phonon energy is from the cell's curvature along Q about that minimum, and its Huang–Rhys factor counts the phonons in its relaxation. A barrier on the curves is the least classical energy at which the two states meet, with the carrier at its band's edge. Tunnelling or a crossing off the line can make a real activation energy far lower, and a repulsive centre's field adds to it. Marcus's is (released − λ)²/4λ, for the mean relaxation energy λ, where the two are within twofold. A capture is inverted if it releases more than the final charge's relaxation energy. Light's energies are vertical ones, between the level and that band's edge. They're given where they lie in the gap and both charges keep the carrier on the defect, and don't show that it glows. A width is at half height, for a Gaussian. It takes one vibration along the line for all those in the cell, and so is narrower than they would give wherever soft and stiff ones both take part. A cross-section is for direct capture by many phonons alone, into one final structure, and is the coefficient over √(3kT/m), with the density-of-states mass. It leaves out capture through excited or hydrogen-like states, other vibrations, Auger capture and light, so a real one can be far larger. The carrier is taken to be in its band, though many oxides trap holes by themselves. A host's atom between the sites, with an empty site beside it, has sometimes just swung aside by about 1 Å, with its bonds whole. A small v is a vacancy.", "notes_with_values_in_HSE06_unless_they_name_another_method": ["Some of these results are doubtful; see the notes after them."], "band_gap_eV": {"HSE06": 3.21, "DD-r²SCAN": 3.69, "HISS": 4.06, "r²SCAN": 2.36}, "level_above_valence_band_eV": {"HSE06": 1.81, "DD-r²SCAN": 2.07, "HISS": 2.18, "r²SCAN": 1.53}, "distance_between_the_minima_u½Å": {"HSE06": 1.25, "DD-r²SCAN": 1.3, "HISS": 1.38, "r²SCAN": 1.07}, "longest_move_of_an_atom_Å": {"HSE06": 0.09, "DD-r²SCAN": 0.09, "HISS": 0.09, "r²SCAN": 0.07}, "part_of_each_relaxation_energy_from_ions_beyond_the_cell_eV": 0.14, "states": [{"charge": -1, "net_spin_μB": 5, "structure_in_HSE06": "One Fe lies on a 4-fold site of Ga, with 4 N at 1.86 to 1.97 Å. A 4-fold site of Ga is empty, 3.16 Å from the Fe.", "relaxation_energy_eV": {"HSE06": 0.45, "DD-r²SCAN": 0.48, "HISS": 0.56, "r²SCAN": 0.37}, "phonon_energy_meV": {"HSE06": 41, "DD-r²SCAN": 41, "HISS": 43, "r²SCAN": 42}, "Huang_Rhys_factor": {"HSE06": 9.1, "DD-r²SCAN": 9.9, "HISS": 11.0, "r²SCAN": 6.8}}, {"charge": -2, "net_spin_μB": 6, "structure_in_HSE06": "One Fe lies on a 4-fold site of Ga, with 4 N at 1.84 to 2.00 Å. A 4-fold site of Ga is empty, 3.15 Å from the Fe.", "relaxation_energy_eV": {"HSE06": 0.48, "DD-r²SCAN": 0.51, "HISS": 0.58, "r²SCAN": 0.43}, "phonon_energy_meV": {"HSE06": 43, "DD-r²SCAN": 43, "HISS": 45, "r²SCAN": 46}, "Huang_Rhys_factor": {"HSE06": 9.4, "DD-r²SCAN": 10.0, "HISS": 11.0, "r²SCAN": 7.8}}], "electron_capture": {"reaction": "Fe_Ga–v_Ga(-1) + e⁻ → Fe_Ga–v_Ga(-2)", "centre": "repulsive", "energy_released_eV": {"HSE06": 1.4, "DD-r²SCAN": 1.62, "HISS": 1.88, "r²SCAN": 0.83}, "barrier_rests_on_an_extended_curve_in": "HSE06, DD-r²SCAN and HISS", "barrier_on_the_curves_eV": {"r²SCAN": 0.09}, "Marcus's_barrier_eV": {"HSE06": 0.47, "DD-r²SCAN": 0.64, "HISS": 0.75, "r²SCAN": 0.12}, "emitted_light_eV": {"HSE06": 0.92, "DD-r²SCAN": 1.11, "HISS": 1.3, "r²SCAN": 0.41}, "its_width_at_0_K_eV": {"HSE06": 0.39, "DD-r²SCAN": 0.4, "HISS": 0.42}, "absorbed_light_that_frees_the_carrier_eV": {"HSE06": 1.85, "DD-r²SCAN": 2.1, "HISS": 2.44, "r²SCAN": 1.2}, "direct_multiphonon_cross_section_at_300_K_cm²": {"HSE06": 9.5e-22, "DD-r²SCAN": 6.1e-23, "HISS": 7e-24, "r²SCAN": 4.3e-19}, "its_range_among_the_hybrids_in_decades": 2.1, "in_HSE06": {"coupling_eV_per_u½Å": 0.0062, "coupling_taken_at": "Fe_Ga–v_Ga(-2)", "Sommerfeld_factor_at_300_K": 0.034, "coefficient_at_300_K_cm³_per_s": 2.5e-14, "cross_section_cm²": {"150 K": 1.3e-22, "450 K": 4.7e-21}, "its_activation_energy_near_300_K_eV": 0.09}}, "hole_capture": {"reaction": "Fe_Ga–v_Ga(-2) + h⁺ → Fe_Ga–v_Ga(-1)", "centre": "attractive", "energy_released_eV": {"HSE06": 1.81, "DD-r²SCAN": 2.07, "HISS": 2.18, "r²SCAN": 1.53}, "barrier_rests_on_an_extended_curve_in": "HSE06, DD-r²SCAN, HISS and r²SCAN", "Marcus's_barrier_eV": {"HSE06": 0.97, "DD-r²SCAN": 1.26, "HISS": 1.13, "r²SCAN": 0.81}, "emitted_light_eV": {"HSE06": 1.36, "DD-r²SCAN": 1.59, "HISS": 1.62, "r²SCAN": 1.16}, "its_width_at_0_K_eV": {"HSE06": 0.37, "DD-r²SCAN": 0.38, "HISS": 0.41, "r²SCAN": 0.34}, "absorbed_light_that_frees_the_carrier_eV": {"HSE06": 2.29, "DD-r²SCAN": 2.58, "HISS": 2.76, "r²SCAN": 1.96}, "doubts_on_the_cross_section": "In HSE06 the capture releases over three times its relaxation energy, where one vibration gives far too little, and other routes usually take over. An attractive centre often captures much faster through its hydrogen-like states.", "direct_multiphonon_cross_section_at_300_K_cm²": {"HSE06": 7.9e-21, "DD-r²SCAN": 1.2e-22, "HISS": 2.4e-22, "r²SCAN": 6e-20}, "its_range_among_the_hybrids_in_decades": 1.8, "in_HSE06": {"coupling_eV_per_u½Å": 0.035, "coupling_taken_at": "Fe_Ga–v_Ga(-1)", "Sommerfeld_factor_at_300_K": 23.0, "coefficient_at_300_K_cm³_per_s": 7.9e-14, "cross_section_cm²": {"150 K": 3.7e-21, "450 K": 3.4e-20}, "its_activation_energy_near_300_K_eV": 0.07}}, "agreement_between_methods": {"the_level_lies": {"in the gap's upper half": "HSE06, DD-r²SCAN, HISS and r²SCAN"}, "the_lower_barrier_on_the_curves_is": {"the electron's": "HSE06, DD-r²SCAN, HISS and r²SCAN"}, "the_electron's_capture_is": {"inverted": "HSE06, DD-r²SCAN, HISS and r²SCAN"}, "the_hole's_capture_is": {"inverted": "HSE06, DD-r²SCAN, HISS and r²SCAN"}, "range_of_λ_among_the_hybrids_as_percent_of_its_mean": 21}, "atoms_in_HSE06": {"orbital_that_takes_the_carrier": "By Löwdin's projections at x = 0.5 and one k-point, which can make like atoms differ, it has 68% on N1 (mostly p) and 5% on Fe1 (mostly d), and 2% on the half of the atoms that is furthest from the defect.", "bonds_and_near_distances_that_change_most_Å_from_-1_to_-2": ["Ga2–N1 1.933 → 1.860", "N1–Ga1 1.936 → 1.865", "N2–Fe1 1.942 → 2.005", "N6–N5 3.402 → 3.454", "N1–N7 3.610 → 3.572", "N7–N5 3.487 → 3.524", "N3–Fe1 1.967 → 2.002", "N4–Fe1 1.969 → 2.003", "N8–Ga1 1.956 → 1.987"], "shortest_distances_between_a_vacancy's_neighbours_Å": ["N–N 3.40 → 3.45 (3.18 in the perfect crystal)", "N–N 3.50 → 3.50 (3.18 in the perfect crystal)", "N–N 3.50 → 3.50 (3.18 in the perfect crystal)", "N–N 3.49 → 3.52 (3.18 in the perfect crystal)", "N–N 3.51 → 3.54 (3.18 in the perfect crystal)", "N–N 3.61 → 3.57 (3.18 in the perfect crystal)"], "columns": "atom | place at x = 0, in Å from the defect's middle | move to x = 1, in Å | moments at x = 0 and 1, in μB | Bader charges likewise", "nearest_atoms": ["Fe1 | 0.00 -0.91 -1.30 | 0.00 -0.03 0.03 | 3.90 3.99 | 1.61 1.57", "N1 | 0.01 -1.18 0.55 | 0.01 0.05 0.02 | -0.48 0.32 | -1.22 -1.56", "N2 | -0.01 0.92 -1.96 | 0.00 0.02 0.00 | 0.15 0.12 | -1.65 -1.68", "N3 | -1.60 -1.85 -1.94 | -0.03 -0.02 -0.02 | 0.14 0.13 | -1.66 -1.69", "N4 | 1.60 -1.85 -1.94 | 0.03 -0.02 -0.02 | 0.14 0.13 | -1.66 -1.69", "N5 | 0.02 0.89 3.37 | 0.00 0.02 0.05 | 0.00 0.02 | -1.65 -1.66", "N6 | -1.69 1.89 0.60 | -0.03 0.03 0.00 | 0.01 0.02 | -1.65 -1.66", "N7 | 1.82 1.95 0.57 | 0.01 0.01 0.00 | 0.75 0.75 | -1.22 -1.22", "Ga1 | -1.63 -1.85 1.32 | 0.07 0.04 -0.04 | 0.00 0.04 | 1.69 1.69", "Ga2 | 1.63 -1.87 1.33 | -0.06 0.03 -0.04 | 0.00 0.04 | 1.69 1.69", "N8 | -1.60 -3.69 0.66 | -0.01 -0.01 0.01 | -0.02 0.01 | -1.68 -1.69"]}, "curves_in_HSE06": {"columns": "x | Q in u½Å | the cell's energy in eV above its own minimum, of Fe_Ga–v_Ga(-1) | of Fe_Ga–v_Ga(-2). Brackets mark a point that the curve leaves out, as one charge's electrons are changing their state there or before it, and a dash one that wasn't obtained.", "points": ["-2.90 | -3.63 | 2.596 | (3.577)", "-2.12 | -2.65 | 1.397 | (2.383)", "-1.38 | -1.73 | 0.598 | (1.578)", "-0.67 | -0.84 | 0.140 | 0.909", "0.00 | 0.00 | 0.000 | 0.335", "0.25 | 0.31 | 0.020 | 0.190", "0.50 | 0.63 | 0.078 | 0.085", "0.75 | 0.94 | 0.175 | 0.021", "1.00 | 1.25 | 0.309 | 0.000", "1.64 | 2.05 | (0.631) | 0.144", "2.30 | 2.88 | – | 0.607", "2.96 | 3.71 | – | 1.407", "3.65 | 4.57 | – | 2.608"]}, "host_crystal": {"primitive_cell_Å": ["3.1839 0.0000 0.0000", "-1.5920 2.7574 0.0000", "0.0000 0.0000 5.1846"], "supercell_matrix": [[3, -1, 1], [-2, -3, 2], [1, -2, -2]], "nearest_image_Å": 12.6, "means_over_directions_in_r²SCAN": {"optical_permittivity": 5.43, "static_permittivity": 9.95, "mean_longitudinal_optical_phonon_meV": 91}, "masses_of_one_band_and_valley_in_HSE06": {"electron": {"density_of_states": 0.2, "harmonic_mean": 0.2}, "hole": {"density_of_states": 1.4, "harmonic_mean": 0.51}}}, "notes_on_the_results": {"notes_with_values_in_HSE06_unless_they_name_another_method": ["Fe_Ga–v_Ga(-1) has opposed moments, and may be a broken-symmetry stand-in for its true spin state.", "In the search for starts Fe_Ga–v_Ga(-2) had another spin within 0.1 eV, so its spin is undecided.", "In r²SCAN the search's lowest Fe_Ga–v_Ga(-2) had a net spin of 4 μB, but that method's values here are at HSE06's spin.", "At the other charge's structure Fe_Ga–v_Ga(-2) has a lower electronic state than the one whose values are given: by 0.16 eV in r²SCAN (net spin 4.7 μB).", "One carrier changes the net spin by only 1 μB, so no single capture joins the two charges' lowest states.", "In HSE06, DD-r²SCAN, HISS and r²SCAN Fe_Ga–v_Ga(-2) changes its electronic state on the way to the conduction band, probably as its remaining hole hops to the carrier's atom. Its curve is extended from before that change."]}, "run_times": ["HSE06 relaxation and search for lower electronic states in our DFT code, 3 runs (155 atoms): 28 to 34 s each on one H100.", "HSE06 in our DFT code: both charges' relaxations, the points of both curves, and the searches for lower electronic states (155 atoms): 231 s on one H100.", "HSE06 relaxation of the perfect supercell, and band edges in the primitive cell, in our DFT code (156 atoms): 19 s on one H200.", "HSE06 electron–phonon couplings with the band edges in our DFT code (155 atoms): 189 s on one H100.", "DD-r²SCAN in our DFT code: both charges' relaxations, the points of both curves, and the searches for lower electronic states (155 atoms): 269 s on one H100.", "DD-r²SCAN relaxation of the perfect supercell, and band edges in the primitive cell, in our DFT code (156 atoms): 17 s on one H200.", "HISS in our DFT code: both charges' relaxations, the points of both curves, and the searches for lower electronic states (155 atoms): 295 s on one H100.", "HISS relaxation of the perfect supercell, and band edges in the primitive cell, in our DFT code (156 atoms): 28 s on one H200.", "r²SCAN in our DFT code: both charges' relaxations, the points of both curves, and the searches for lower electronic states (155 atoms): 1,900 s on 32 vCPUs (Intel Xeon).", "r²SCAN relaxation of the perfect supercell, and band edges in the primitive cell, in our DFT code (156 atoms): 12 s on one H200."]}